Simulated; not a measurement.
{"formula": "Sb2TeSe5", "space_group": "Cmcm", "property": "Mössbauer parameters", "of": {"nucleus": "121Sb"}, "method": {"name": "r²SCAN+rVV10", "program": "dft", "known_error": "In our tests its isomer shifts missed 16 measured ones by 0.5 mm/s on average, and its quadrupole couplings missed 83 measured ones of various elements, three of them Sb's, by 10% in the median."}, "notes": ["The parameters are for atoms at rest. Velocities are for the γ ray of 37.13 keV. The coupling is eQVzz, for the ground level's tabulated quadrupole moment Q of −543 mb (Stone, IAEA, INDC(NDS)-0833, 2021).", "The isomer shift is against InSb, from the density at the nucleus by a straight line that is fitted to the measured shifts of 16 sites. In our tests that line put InSb itself at +0.47 mm/s, and not at zero. How well it ranks similar crystals hasn't been tested.", "Spin–orbit coupling is left out, which can move the gradients at and beside Sb and Te. In our tests it moved some heavy elements' by next to nothing, and Bi's in Bi₂Se₃ by over half."], "values": {"sites": {"Sb": {"isomer_shift_mm_per_s": -6.04, "quadrupole_coupling_mm_per_s": 2.64, "Vzz_1e21_V_per_m2": -6.03, "asymmetry": 0.01, "Vzz_axis": "at 13° to its shortest bond (to Se)"}}}, "structure": {"cell": {"a": 5.685, "b": 13.475, "c": 13.246}, "sites": [["Sb", "8f", 0, 0.1732, 0.0562], ["Te", "4c", 0, 0.8169, 0.25], ["Se", "4c", 0, 0.2824, 0.25], ["Se", "8f", 0, 0.0515, 0.6132], ["Se", "8f", 0, 0.3344, 0.5568]], "relaxed_in": "r²SCAN+rVV10", "starting_structure": "a calculated one from the Alexandria database"}, "ground_state": {"method": "r²SCAN+rVV10", "program": "dft", "energy_above_hull_meV_per_atom": 125, "magnetic_order": "none"}, "notes_on_the_results": {"notes": ["By Löwdin's projections, Sb's valence shell holds 1.86 s and 2.48 p electrons, of which the p orbital along the axis of Vzz holds 0.83 electrons, and the two across it 0.82 each on average. These counts move charge from anions to cations, so they compare only between sites with like neighbours, and to about 0.03 electron. In our tests an imbalance of under 0.2 electron followed the gradient poorly. In a few test crystals an s electron was worth about −19 mm/s of shift, and a p electron +1."]}, "run_times": {"this_property": ["r²SCAN+rVV10 single point with electric field gradients, 2 runs (16 atoms): 27 s (180 k-points) and 44 s (384 k-points) on 16 vCPUs (AMD EPYC).", "r²SCAN+rVV10 single point (16 atoms, 180 k-points): 26 s on 16 vCPUs (AMD EPYC).", "Together these used 26 vCPU-minutes."]}}